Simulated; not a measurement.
{"formula": "Ga5P3Te2S", "space_group": "Pmm2", "property": "piezoelectric response", "method": {"name": "r²SCAN, from the Berry phases and stresses of strained cells, the Born charges and the vibrations at Γ, at 0 K", "program": "dft", "known_error": "In our tests of r²SCAN on three crystals like wurtzite, d₃₃ was 2 to 20% from the measured one, and a soft crystal's coefficients, or those whose electrons' and atoms' parts largely cancel, can be much further off."}, "notes": ["The coefficients are the independent ones of one domain, in Voigt's notation, with x along a and y in the plane of a and b. e is for a held strain, and d for a free crystal. Both change sign in the inverted crystal.", "The values leave out spin–orbit coupling."], "caution": "Some of these results are doubtful; see the notes after them.", "values": {"largest_longitudinal_e_C_per_m2": 0.25, "largest_longitudinal_d_pC_per_N": 2.3, "largest_shear_d_pC_per_N": 5.0, "size_of_hydrostatic_d_pC_per_N": 1.8, "largest_longitudinal_g_mV_m_per_N": 21.3, "largest_thickness_coupling_k2_percent": 0.5, "largest_shear_thickness_coupling_k2_percent": 1.0, "largest_clamped_film_e31f_C_per_m2": 0.15, "largest_harvesting_figure_GPa": 0.22, "e_C_per_m2": {"e15": 0.21, "e24": 0.2, "e31": 0.19, "e32": 0.03, "e33": 0.09}, "d_pC_per_N": {"d15": 4.4, "d24": 5.0, "d31": 1.4, "d32": -0.1, "d33": 0.5}, "elastic_constants_GPa": {"C11": 124, "C12": 16.0, "C13": 37.6, "C22": 143, "C23": 39.3, "C33": 89.3, "C44": 40.1, "C55": 47.9, "C66": 19.5}}, "structure": {"cell": {"a": 3.966, "b": 11.694, "c": 5.599}, "sites": [["Ga", "1a", 0, 0, 0], ["Ga", "2g", 0, 0.3396, 0.0405], ["Ga", "2h", 0.5, 0.1565, 0.4978], ["P", "1c", 0.5, 0, 0.7597], ["P", "2g", 0, 0.1634, 0.2579], ["Te", "2h", 0.5, 0.3485, 0.7338], ["S", "1b", 0, 0.5, 0.2634]], "relaxed_in": "r²SCAN", "starting_structure": "a calculated one, made by putting other elements into a structure from the Materials Project or the Crystallography Open Database and relaxing it with the learned potential PET-OMat"}, "ground_state": {"method": "r²SCAN", "program": "dft", "energy_above_hull_meV_per_atom": 46, "magnetic_order": "none"}, "notes_on_the_results": {"notes": ["The longitudinal e is largest in size along (x, y, z) = (0.78, 0.00, 0.63), at +0.25 C/m². Of that, +0.79 comes from the electrons with the atoms held, and −0.54 from the atoms' shifts, to which the vibration at 187 cm⁻¹ (61% Ga and 38% Te, by kinetic energy) gives −0.28.", "A plate's most nearly longitudinal thickness vibration has a coupling k² of up to 0.5%, with the plate's normal along (x, y, z) = (0.73, 0.00, 0.68). Along it, the static permittivity with the cell held is 12.1, and the stiffness against stretching is 121 GPa. A shear thickness vibration's k² is up to 1.0%, with the normal along b. Its motion is along (x, y, z) = (0.00, 0.00, 1.00), with an e of 0.20 C/m² in size and a stiffness at zero field of 40.1 GPa. The static permittivity along that normal is 11.7.", "In a film that its substrate holds in the plane, the transverse coefficient e₃₁,f, which is the charge on its faces for a stretch in the plane, is up to 0.15 C/m² in size, with the film's normal along c. With that normal, e₃₁,f is +0.15 C/m² for a stretch along (x, y, z) = (1.00, 0.00, 0.00), against −0.01 for one across that. Of the +0.15, +0.59 comes from the electrons with the atoms held, and −0.44 from the atoms' shifts. The harvesting figure e₃₁,f²/ε is up to 0.22 GPa, with the normal along c, where the film's relative permittivity is 11.1.", "In size, the largest longitudinal d is 2.3 pC/N, along (x, y, z) = (0.80, 0.00, 0.61). The largest voltage coefficient g of a plate with electrodes on its faces, which is d over the free crystal's permittivity, both along its normal, is 21.3 mV m/N, along (x, y, z) = (0.78, 0.00, 0.63). The largest shear coefficient of any cut is 5.0 pC/N in size, with the field along b, and the shear in a plane that contains the field. The hydrostatic coefficient, which is the polarisation that an equal pressure on all sides gives, is 1.8 pC/N in size. For a field along the polar axis, in whichever sense gives the larger result, the least of the three principal strain coefficients is 0.0 pC/N. That is no further from zero than its error of 0.8 pC/N, so its sign isn't settled.", "The electrons' and the atoms' parts largely cancel, so e and the figures that follow from it are rough.", "The remaining notes are on the crystal's structure and ground state.", "Without spin–orbit coupling, a narrow gap in r²SCAN of a compound of Sb, Te, Hg or Tl can be too wide as well as too narrow."]}, "run_times": {"this_property": ["r²SCAN DFPT Γ-point phonons, permittivity and Born charges with their ground state (11 atoms, 100 k-points, 650-point k-mesh for the density and further k-points of its own for the field's response): 1.9 min on 16 vCPUs (AMD EPYC).", "r²SCAN single point with Berry-phase polarisation, 7 runs (11 atoms, 162 k-points): 51 to 67 s each on 4 vCPUs (Intel Xeon), summing to 7.1 min.", "Together these used 58 vCPU-minutes."]}}